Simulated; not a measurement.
{"formula": "Ti4NiCu", "space_group": "P4/mmm", "property": "magnetic ground state among collinear orders", "method": {"name": "r²SCAN", "program": "dft", "known_error": "On metals of V to Ni other than oxides and halides in our tests, it told rightly whether a magnet has a net moment or is an antiferromagnet in 82 of 96, made strong magnets' net moments 14% too large on average, and gave moments to 13 of 22 that have no magnetic order. Its competing phases and elements may have used any of our builds. Put on one zero, their energies agreed within 0.13 meV per atom in nine of ten, but about one magnetic run in fifty ended in another state."}, "notes": ["The moments are spins alone, and a site's is that within a sphere whose radius is about 0.4 of its atom's shortest bond.", "A label such as Ti1 counts that element's sites, in the structure's order.", "Plain r²SCAN's moments in the antiferromagnetic metals that we tested were about right where the measured ones are large, but 1 to 2 μB too high where those are about 2 μB or less. Plain r²SCAN also gives moments, small or large, to many metals that have no magnetic order."], "caution": "Some of these results are doubtful; see the notes after them.", "structure": {"cell": {"a": 2.957, "c": 10.186}, "sites": [["Ti", "2g", 0, 0, 0.3337], ["Ti", "2h", 0.5, 0.5, 0.1519], ["Ni", "1a", 0, 0, 0], ["Cu", "1d", 0.5, 0.5, 0.5]], "relaxed_in": "r²SCAN", "starting_structure": "a calculated one from the Open Quantum Materials Database"}, "values": {"magnetic_order": "antiferromagnetic", "kind_of_order_is_decided_in_this_method": false, "net_moment_μB_per_formula_unit": 0.0, "site_moments_μB": {"Ti1": [0.11, -0.11], "Ni": [0.26, -0.26]}, "list_of_orders": [{"order": "the ground state's order (spins opposed in all of the Ni–Ni pairs at 2.96 Å and none at 10.14 Å)", "energy_meV_per_magnetic_atom": -1.9}, {"order": "no moments", "energy_meV_per_magnetic_atom": 0}]}, "ground_state": {"method": "r²SCAN", "program": "dft", "energy_above_hull_meV_per_atom": 1}, "notes_on_the_results": {"notes": ["By their coarse meshes of k-points, the list's energies can be several meV off.", "The magnetic order is undecided, since the lowest states are too close to rank with confidence. The values are for one of them. Spins are opposed in all of the Ni–Ni pairs at 2.96 Å and in none at 4.18 Å. The spins form alternating (110) layers, 2.1 Å apart. Only some starts reach its moments, and DFT often gives such a metal moments that the real one lacks, so this one's may not be real.", "This is the lowest state found from eight collinear starts. The list's distances and energies, per Ni, are from rougher runs with fewer k-points, on the structure relaxed from parallel spins. With the two compared states relaxed and with the full k-points, this state lies 3.9 meV per Ni below the state without moments."]}}